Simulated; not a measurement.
{"formula": "TiRh2Zn", "space_group": "Fm-3m", "property": "relaxed structure and formation energy", "method": {"name": "r²SCAN", "program": "dft", "known_error": "On alloys and other crystals with few anions or none in our tests, it missed measured formation enthalpies by 0.05 eV per atom and volumes by 1.5% on average. Its competing phases and elements may have used one too. Put on one zero, their energies agreed within 0.13 meV per atom in nine of ten, but about one magnetic run in fifty ended in another state."}, "notes": ["A learned potential took the relaxation's first steps, and DFT finished it. No distortion of lower symmetry was looked for, except any that an order of spins or orbitals brings, so the crystal may be unstable against one.", "The hull is built from a list of measured and predicted phases of these elements, in the same method. Most of those were relaxed by a learned potential and then loosely by DFT, which in a few left the potential's cell as it was.", "In our tests the cohesive energies of 22 transition metals missed by 0.4 eV per atom on average, and a compound carries its elements' errors in proportion.", "The states at the Fermi level are averaged over about 0.1 eV.", "The formation energy is relative to ω-Ti (lower in r²SCAN than its usual form), fcc Rh and hcp Zn.", "Our list of phases has no other structure of this formula, so none was compared.", "The relaxed crystal is itself among the listed phases, one from the Materials Project."], "structure": {"cell": {"a": 6.045}, "sites": [["Ti", "4a", 0, 0, 0], ["Rh", "8c", 0.25, 0.25, 0.25], ["Zn", "4b", 0.5, 0.5, 0.5]], "relaxed_in": "r²SCAN", "before_relaxation": {"source": "a calculated one from the Open Quantum Materials Database", "space_group": "Fm-3m", "cell": {"a": 6.09}, "sites": [["Ti", "4a", 0, 0, 0], ["Rh", "8c", 0.25, 0.25, 0.25], ["Zn", "4b", 0.5, 0.5, 0.5]]}}, "values": {"formation_energy_eV_per_atom": -0.856, "energy_above_hull_meV_per_atom": 0, "cohesive_energy_eV_per_atom": 5.12, "band_gap_eV": 0.0, "states_at_fermi_level_per_eV_per_atom": 0.11, "unenhanced_sommerfeld_coefficient_mJ_per_K2_per_mol_of_atoms": 0.26, "density_g_per_cm3": 9.59, "volume_Å3_per_atom": 13.81, "magnetic_order": "none", "dimensions_of_bonding": 3, "is_polar": false, "nearest_neighbours_Å": {"Rh–Zn": 2.62, "Ti–Rh": 2.62}, "neighbours": {"Ti": "8 Rh at 2.62 Å and 6 Zn at 3.02 Å", "Rh": "4 Zn at 2.62 Å, 4 Ti at 2.62 Å and 6 Rh at 3.02 Å", "Zn": "8 Rh at 2.62 Å and 6 Ti at 3.02 Å"}, "lowest_mixture_of_other_formulas": [{"formula": "TiRh3Zn2", "space_group": "Cmmm", "share_of_atoms": 0.75, "formation_energy_eV_per_atom": -0.743, "structure_is_from": "Alexandria"}, {"formula": "TiRh", "space_group": "Cmcm", "share_of_atoms": 0.25, "formation_energy_eV_per_atom": -0.814, "structure_is_by_analogy": true}], "energy_above_that_mixture_meV_per_atom": -95}, "notes_on_the_results": {"notes": ["No lower state came from starting with parallel spins.", "Its electrons could fill whole bands, but these overlap the next by at least 0.86 eV."]}, "run_times": {"relaxation_and_ground_state": ["The learned potential PET-MAD, first guess at the structure, which DFT may not use (4 atoms): 12 s on 4 vCPUs (Intel Xeon).", "r²SCAN single point, 4 runs (4 atoms): from 5 s (8×8×8 k-mesh, light settings) to 11 s (8×8×8 k-mesh, spin-polarised, light settings) on 4 vCPUs (AMD EPYC), summing to 28 s.", "r²SCAN relaxation, 2 runs (4 atoms): 7 s (9×9×9 k-mesh, 4 steps) and 13 s (16×16×16 k-mesh, 2 steps) on 4 vCPUs (AMD EPYC).", "r²SCAN single point with band energies (4 atoms, 9×9×9 k-mesh, bands at 132 k-points): 8 s on 4 vCPUs (AMD EPYC).", "Together these used 4.5 vCPU-minutes."]}}